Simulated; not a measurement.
{"formula": "BaWO4", "space_group": "I4_1/a", "property": "large polarons", "method": {"name": "r²SCAN, by Fröhlich's model and Feynman's solution of it, from the band masses, the Born charges and the vibrations at Γ", "program": "dft", "known_error": "In our tests on six simple semiconductors and halides, the electrons' coupling lay within 20% of the value that follows from measurements in five (listed by Devreese, arXiv:cond-mat/0004497) and was half of it in CuCl (whose measured phonon we took from memory), and holes, edges of d or f bands and compounds of Pb, Bi or Po weren't tested."}, "notes": ["Spin–orbit coupling is left out. Where the edge is made of the p, d or f levels of W, it can change a mass severalfold, and the other values change with the mass.", "Masses are in electron masses, at the polar phonons' energy from each band edge, and α is the Fröhlich coupling. The model leaves out short-range forces, which can trap a carrier whatever its α.", "Here k is in the reciprocal vectors of the cell that is given.", "The remaining notes are on the crystal's structure and ground state.", "In a wide-gap oxide of Ti, V, Nb, Ta, Mo or W, the gap in r²SCAN is typically 0 to 15% below the measured edge of absorption, by our tests."], "caution": "Some of these results are doubtful; see the notes after them.", "structure": {"origin_choice": 2, "cell": {"a": 5.644, "c": 12.683}, "sites": [["Ba", "4a", 0, 0.25, 0.125], ["W", "4b", 0, 0.25, 0.625], ["O", "16f", 0.125, 0.0197, 0.7036]], "relaxed_in": "r²SCAN", "starting_structure": "a calculated one from the Materials Project"}, "values": {"electron_frohlich_coupling": 5.32, "electron_polaron_binding_meV": 224, "electron_polaron_mass_m_e": null, "hole_frohlich_coupling": 7.81, "hole_polaron_binding_meV": null, "hole_polaron_mass_m_e": null, "mean_longitudinal_polar_phonon_meV": 39}, "ground_state": {"method": "r²SCAN", "program": "dft", "energy_above_hull_meV_per_atom": 0, "magnetic_order": "none"}, "notes_on_the_results": {"notes": ["ε∞ is 3.27 and ε₀ is 8.68, and 1/ε∞ − 1/ε₀, as a mean over directions, is 0.191. The longitudinal polar modes that screen most lie between 18 and 112 meV. One mean stands for them only roughly.", "Electrons, at the zone-boundary point k = (0, 0, 1): the conductivity mass is 1.8, and α uses ⟨√m⟩² = 1.9, over 2 bands. Summed over the polar modes, α is 5.32, and with a mean phonon of 39 meV the length √(ħ/2mω) is 7.1 Å. The polaron is bound by 224 meV, and its mass is 11. With the band's anisotropy, the coupling is taken to add to the polaron's mass as α = 5.76 would in a round band. The bands' mixing, which is left out, would make the polaron heavier. By direction and band, the masses run from about 0.98 to 9.9 or more, so one mass stands for them only roughly. The polaron's mass counts as no value, since at so strong a coupling it rises steeply with any error in α, and the carrier may trap itself. Another valley, 0.08 eV further from the gap, is left out. At Γ the conduction bands are within 0.05 eV of this edge, which a parabola with that conductivity mass wouldn't be, so the electrons' values are rough.", "Holes, at Γ: the conductivity mass is 3.6, and α uses ⟨√m⟩² = 4.2, over 2 bands. Summed over the polar modes, α is 7.81, and with a mean phonon of 39 meV the length √(ħ/2mω) is 4.8 Å. The polaron is bound by 365 meV, and its mass is 200. With the band's anisotropy, the coupling is taken to add to the polaron's mass as α = 8.79 would in a round band. The bands' mixing, which is left out, would make the polaron heavier. By direction and band, the masses run from about 1.4 to 11 or more, so one mass stands for them only roughly. The polaron's binding and mass count as no value, since so strongly coupled a carrier may well trap itself and hop, which a large polaron's model doesn't describe.", "The remaining notes are on the crystal's structure and ground state.", "The crystal's relaxation began in space group C2/c with 12 atoms in the primitive cell, and ended within 0.03 Å of the higher symmetry of space group I4_1/a."]}, "run_times": {"this_property": ["r²SCAN DFPT Γ-point phonons, permittivity and Born charges with their ground state (12 atoms, 45 k-points): 1.7 min on 16 vCPUs (AMD EPYC).", "r²SCAN single point with band energies, 2 runs (12 atoms, 45 k-points, bands at 105 k-points): 4 to 5 s each on 16 vCPUs (AMD EPYC).", "r²SCAN single point with band energies, 6 runs (12 atoms, 45 k-points): from 5 s (bands at 20 k-points) to 8 s (bands at 30 k-points) on 4 vCPUs, summing to 37 s.", "Together these used 32 vCPU-minutes."]}}